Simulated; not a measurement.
{"formula": "Cu6Zn", "space_group": "R-3", "property": "optical response and colour of a metal", "method": {"name": "r²SCAN", "program": "dft", "known_error": "In our tests on 21 metals, its reflectance near 633 nm missed the measured one by 4 percentage points in the median, but by 19 to 28 in copper, TiN and AuAl₂, and in an earlier test by 38 in VN."}, "notes": ["The spectrum is that of independent particles, without local fields or spin–orbit coupling. The free electrons' damping isn't calculated, but taken as 0.1 eV. The transitions between bands are smeared by 0.1 eV, and their lifetimes, which would smooth peaks and dips, are left out.", "A reflectance is a flat surface's at normal incidence, and the colour is that of its mirror reflection in daylight. They and ε are means over polarisations. The film is free-standing and has that mean ε, and the sunlight is AM1.5G. The sphere is far smaller than the wavelength, and a value for a range is a mean over photon energy.", "r²SCAN puts the filled d bands of Cu too high, so any transitions from them begin too low, in a true metal by some tenths of an eV.", "The lowest plasmon is taken as the first energy at which ε₁ rises through zero with an ε₂ under 2, or under 5 if that zero is sharp. The strongest peak of energy loss can lie far higher. Over 8 eV ε₁ often grazes zero, so the plasmon can be many eV wide, and another zero could have counted. Its energy hasn't been tested against measurement."], "caution": "The crystal's structure or ground state is in some doubt; see the notes after the results.", "values": {"unscreened_plasma_energy_of_free_electrons_eV": 8.75, "least_unscreened_plasma_energy_over_polarisations_eV": 8.7, "polarisation_of_plasmon_and_onset": "none, as they are those of the mean ε", "lowest_plasmon_eV": 13.52, "interband_onset_eV": null, "reflectance_percent": {"450 nm": 63, "550 nm": 73, "633 nm": 84, "650 nm": 87}, "permittivity_at_633_nm": {"ε1": -14, "ε2": 5.1}, "interband_ε2": {"0.5 eV": 38, "0.75 eV": 10, "1 eV": 4.9, "1.25 eV": 2.5, "1.5 eV": 1.7, "2 eV": 4.4, "3 eV": 5.0, "5 eV": 7.7}, "plasmonic_quality_−ε1/ε2_at_633_nm": 2.7, "colour_CIELAB": {"L*": 89, "a*": 3, "b*": 9, "C*": 10}, "sunlight_absorbed_by_an_opaque_piece_percent": 16, "daylight_through_a_10_nm_film_percent": 44, "width_of_hyperbolic_range_eV": 0.0, "absorption_of_a_small_sphere_in_water_um2_per_um3": {"400 to 700 nm": 29, "700 to 1350 nm": 0.76}, "mean_interband_ε2_from_800_to_2500_nm": 8.2}, "structure": {"cell": {"a": 10.702, "c": 2.487}, "sites": [["Cu", "18f", 0.0492, 0.2405, 0.6535], ["Zn", "3a", 0, 0, 0]], "relaxed_in": "r²SCAN", "starting_structure": "a calculated one from the Alexandria database"}, "ground_state": {"method": "r²SCAN", "program": "dft", "energy_above_hull_meV_per_atom": 42, "magnetic_order": "none"}, "notes_on_the_results": {"notes": ["The free electrons' plasma energy is 8.75 eV (8.8 across c and 8.7 along c). The mean ε₁ first rises through zero at 3.90 eV, but with an ε₂ of 4.6 that is too damped to count as a plasmon. With such a loss a zero counts only if its width is under a fifth of its energy, and this one's width is 1.42 eV. The lowest zero that is sharp, or has little loss, is the plasmon at 13.52 eV.", "Up to 8 eV, the mean ε₂ of the transitions between bands has local peaks of 6.0 at 2.4 eV and 7.9 at 4.9 eV. It is already over 1 at 0.3 eV, the lowest energy that is looked at, so no onset is given. A clear window, in which it stays under 1 just above the plasmon, is looked for only where the plasmon lies under 5 eV.", "Between 0.5 and 5 eV, a small sphere of it in water absorbs with its most prominent peak at 3.48 eV, where its cross-section for each volume is 75 μm² per μm³ and ε is −2.5 + 4.7i for the polarisation that absorbs most. The sphere's plasmon needs ε₁ near −3.5 and a small ε₂.", "From 3.82 eV to 3.93 eV, ε₁ is negative for one polarisation and positive for another, and that is the widest of several such stretches. But to count as hyperbolic it has to be larger in size than ε₂ in both, and no such range is 0.05 eV wide. Within that stretch it comes nearest at 3.88 eV, where ε is −0.43 + 4.4i across c and 0.42 + 4.9i along c.", "The remaining notes are on the crystal's structure and ground state.", "Another structure of this formula, one built by analogy with a form of LiCu₆, in space group R-3 too but with its atoms arranged differently, lies 40 meV per atom below the crystal."]}, "run_times": {"this_property": ["r²SCAN single point with independent-particle optics (7 atoms, 864 k-points, 94 bands, k·p interpolation between the k-points): 71 s on 4 vCPUs (AMD EPYC)."]}}